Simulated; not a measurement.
{"formula": "MgAg2Zn9", "space_group": "P6/mmm", "property": "electric field gradients and quadrupole couplings", "method": {"name": "r²SCAN", "program": "dft", "known_error": "In our tests on 74 crystals, 83 quadrupole couplings of various elements lay typically 10% from the measured ones, and within 25% four times in five, though small ones can be far off."}, "notes": ["The gradients are for atoms at rest. Vzz is the tensor's principal value of largest size. A coupling is the size of eQVzz/h, for the isotope's tabulated quadrupole moment Q (Stone, IAEA, INDC(NDS)-0833, 2021). A site's number counts its element's sites in the structure's order."], "caution": "Some of these results are doubtful; see the notes after them.", "structure": {"cell": {"a": 8.689, "c": 2.853}, "sites": [["Mg", "1a", 0, 0, 0], ["Ag", "2c", "1/3", "2/3", 0], ["Zn", "3f", 0.5, 0, 0], ["Zn", "6m", 0.1741, 0.3482, 0.5]], "relaxed_in": "r²SCAN", "starting_structure": "a calculated one from the Alexandria database"}, "values": {"sites": {"Mg": {"Vzz_1e21_V_per_m2": -0.21, "asymmetry": 0.0, "isotope": "25Mg", "quadrupole_coupling_size_MHz": 1.02, "highest_NQR_line_MHz": 0.305}, "Ag": {"Vzz_1e21_V_per_m2": 3.6, "asymmetry": 0.0}, "Zn1": {"Vzz_1e21_V_per_m2": -4.6, "asymmetry": 0.38, "Vzz_axis": "at right angles to c (towards a neighbouring Ag)", "isotope": "67Zn", "quadrupole_coupling_size_MHz": 13.6, "highest_NQR_line_MHz": 3.96}, "Zn2": {"Vzz_1e21_V_per_m2": 2.04, "asymmetry": 0.33, "Vzz_axis": "along c (towards a neighbouring Zn)", "isotope": "67Zn", "quadrupole_coupling_size_MHz": 6.01, "highest_NQR_line_MHz": 1.77}}}, "ground_state": {"method": "r²SCAN", "program": "dft", "energy_above_hull_meV_per_atom": 83, "magnetic_order": "none"}, "notes_on_the_results": {"notes": ["At Mg and Ag, a coarser mesh of k-points may change the gradient by up to a quarter, or by 0.04 × 10²¹ V/m² where it is small."]}, "run_times": {"this_property": ["r²SCAN single point with electric field gradients (12 atoms, 1,408 k-points): 28 s on 16 vCPUs (Intel Xeon).", "r²SCAN single point with electric field gradients (12 atoms, 612 k-points): 37 s on 4 vCPUs (Intel Xeon).", "Together these used 9.9 vCPU-minutes."]}}